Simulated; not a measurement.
{"material": "amorphous SiO₂/largely crystalline HfO₂ with an oxide layer of 50% Lu and 50% Mo", "family": "dipole layers between amorphous silica and largely crystalline hafnia", "design": {"dopant": "Lu", "codopant": "Mo", "share": 50}, "added_cations_1e14_per_cm2": {"Lu": 3.63, "Mo": 3.63}, "method": "Learned potentials made this structure. NEP89 quenched the two films, and PET-MAD relaxed them, and then, with every mass set to 25 u, melted the middle of the stack at 5000 K, held it at 3200 K for 4.5 ps, cooled it to 1400 K in 9 ps and then to 100 K, and relaxed it. r²SCAN at 500 eV (PAW, Γ point, dipole correction) then relaxed it for up to 12 steps, towards 0.12 eV/Å. Atoms tagged 0 stayed where the potentials put them, and those tagged 2 moved as one body. The undoped stacks' and crystalline oxides' values were calculated beforehand in the DFT code, with the same PAW files. A threshold shift is the vacuum step of a blank, which is the same stack with a layer of HfO₂, less this stack's.", "check_against_measurements": "This method missed its check: for six elements, differences between mean shifts were 0.32 V off, where 0.25 was allowed and predicting no change gives 0.44. That supports a large change's direction, and not its size. The other quantities are unchecked. No measured shift was compared for Lu. No measured shift was compared for Mo.", "limits": "There is no silicon channel, gate metal or fixed charge, and the layer was put at the interface by hand. The potentials have no explicit long-range electrostatics. PET-MAD's energies favour large dipoles more than r²SCAN's do, so it probably exaggerates differences between layers. The slab's free faces can set its gap. The melt's height is fixed by an assumed volume for each oxide, which the added thickness mostly repeats.", "note": "This is one small glass. Its step scatters from glass to glass by 0.6 to 1.2 V, depending on the layer, so only the mean of many is a prediction. A state's shares are as the DFT code divides it among the atoms, and another division would give other shares.", "zero_of_the_shifts": "The blank only adds HfO₂ to HfO₂, which should shift nothing, yet its vacuum step lies 0.26 ± 0.05 V from that of the stack with no layer, for an unknown cause. So the zero of these shifts is unsure by about that much, and those from the blank were mostly more negative than the measured ones. This layer's mean shift is negative from the blank and positive from the stack with no layer, so the calculation doesn't show which way it moves a threshold.", "threshold_shift_of_all_cells_V": {"mean": -0.122, "standard_error": 0.081, "cells": 127, "mean_from_the_stack_with_no_layer": 0.147}, "r2SCAN": {"vacuum_step_hafnia_less_silica_eV": -1.52, "slab_gap_eV": 2.703, "highest_filled_state_shares": {"O": 0.9, "Si": 0.0, "Hf": 0.03, "Mo": 0.0, "Lu": 0.07}, "lowest_empty_state_shares": {"O": 0.38, "Si": 0.0, "Hf": 0.04, "Mo": 0.58, "Lu": 0.0}, "threshold_shift_V": 0.23, "largest_force_left_eV_per_angstrom": 0.411, "dopants": {"Lu": {"effective_coordination_number": 5.14, "oxygen_bond_angstrom": 2.196, "share_of_its_oxygens_on_Si": 0.17, "share_of_its_oxygens_on_Hf": 0.56}, "Mo": {"effective_coordination_number": 3.95, "oxygen_bond_angstrom": 1.796, "share_of_its_oxygens_on_Si": 0.11, "share_of_its_oxygens_on_Hf": 0.5}}, "Si_O_Si_bridges": 46, "oxygens_on_one_Si": 4, "O_O_bonds": 0}, "structure_from_the_learned_potentials": {"cell_angstrom": [10.5, 10.5, 30.0], "elements": "O Si O Si O O O Si Si Si Si O O O O O O O Si O O O O O O O O Si Si O O O Si Si Si Si O O O O O Si O Si Si O O Si O O O Si Si Si O O Si O O O O O O O O O O Si Si O O Si O O O Hf Hf O O O O Hf Hf O O Hf O O O Hf Hf O Hf O O O O O O Hf Hf Hf O Hf Hf O O O O O O O O O Hf Hf Hf O O O O Hf Hf O O O Hf O O Hf O Hf Hf O Hf O O O O Hf O O O O O Mo Mo O O O O Mo O O O O O O O Mo O O Lu Lu O O O O Lu Lu", "tags": "00011100100010000111001100100010110000110000111000011111110011111011111012211122112222122111112111222211121111111112222122222211112121212212222211111111111111111111111111", "positions_angstrom": [[5.39, 8.342, 5.86], [2.246, 3.444, 5.944], [2.34, 6.485, 7.928], [2.245, 9.018, 11.58], [9.091, 5.163, 10.723], [5.887, 9.147, 12.914], [1.194, 2.421, 5.226], [0.856, 8.887, 6.442], [7.778, 4.413, 10.124], [4.861, 2.137, 6.558], [2.404, 6.354, 6.299], [0.125, 1.775, 7.551], [9.448, 9.759, 10.564], [1.341, 10.381, 6.005], [5.27, 7.155, 8.176], [6.27, 3.005, 6.57], [5.158, 4.375, 8.419], [3.22, 3.827, 9.874], [1.795, 1.413, 11.225], [5.559, 6.708, 12.622], [3.773, 2.955, 5.651], [7.704, 4.504, 8.454], [8.92, 0.024, 13.079], [4.03, 4.754, 12.145], [3.962, 6.274, 5.93], [1.108, 8.76, 8.04], [2.284, 8.134, 10.223], [6.443, 4.4, 7.423], [5.823, 9.786, 6.474], [7.312, 9.922, 5.885], [7.144, 0.403, 10.124], [1.628, 7.661, 5.704], [5.628, 5.13, 12.246], [6.74, 1.733, 10.943], [0.986, 2.712, 8.531], [5.941, 8.342, 9.031], [6.418, 5.698, 6.431], [5.719, 9.681, 8.102], [2.705, 0.07, 11.324], [0.754, 9.106, 12.268], [4.353, 1.982, 8.11], [0.433, 1.247, 6.048], [5.031, 0.62, 6.0], [8.786, 10.09, 6.437], [10.071, 10.232, 11.986], [5.162, 8.324, 10.45], [3.444, 8.389, 12.476], [1.553, 7.498, 8.941], [9.752, 8.802, 6.174], [9.444, 0.815, 5.586], [1.853, 4.984, 5.609], [2.764, 4.098, 11.4], [0.134, 5.156, 10.215], [5.022, 8.127, 12.051], [0.338, 1.148, 11.854], [2.469, 2.635, 12.043], [7.742, 0.986, 13.757], [5.33, 2.385, 10.446], [0.121, 3.906, 9.178], [8.699, 10.322, 8.053], [7.531, 8.378, 9.366], [6.438, 5.052, 10.815], [6.409, 4.262, 13.344], [0.333, 6.597, 9.512], [1.606, 1.747, 9.66], [2.088, 3.343, 7.543], [1.362, 4.945, 11.298], [8.227, 9.859, 9.519], [4.518, 3.13, 9.234], [7.864, 2.856, 10.611], [3.445, 7.553, 21.209], [5.295, 6.881, 6.574], [0.67, 2.216, 19.05], [7.713, 0.575, 24.77], [7.385, 9.325, 22.956], [4.856, 5.951, 20.612], [4.532, 9.204, 20.703], [8.73, 7.464, 20.734], [10.154, 0.58, 24.719], [4.856, 9.332, 22.76], [6.076, 7.63, 21.06], [9.6, 9.961, 17.406], [1.022, 4.075, 23.245], [2.462, 4.074, 24.772], [4.903, 7.58, 24.718], [8.859, 5.826, 24.345], [8.452, 9.179, 19.001], [7.713, 4.075, 24.774], [2.136, 2.325, 22.957], [10.042, 2.366, 20.665], [7.436, 4.124, 18.416], [3.141, 5.366, 19.74], [7.279, 0.542, 19.332], [4.71, 9.039, 15.396], [2.463, 0.574, 24.771], [6.564, 2.44, 19.339], [2.216, 0.707, 17.218], [0.832, 0.588, 21.118], [7.385, 2.327, 22.958], [3.607, 5.825, 24.346], [3.608, 9.324, 24.345], [6.272, 4.077, 23.246], [2.615, 0.44, 14.301], [9.828, 5.77, 20.551], [9.837, 9.25, 20.629], [2.135, 9.325, 22.957], [3.336, 2.473, 19.426], [6.582, 8.076, 17.154], [5.705, 3.685, 17.264], [0.668, 4.088, 21.125], [0.778, 7.655, 20.908], [6.446, 5.635, 19.227], [9.305, 4.821, 13.966], [0.381, 9.845, 18.921], [4.905, 2.222, 20.673], [1.022, 0.576, 23.246], [8.859, 2.326, 24.347], [10.154, 4.081, 24.715], [10.108, 2.332, 22.761], [8.812, 6.194, 18.47], [7.714, 7.575, 24.771], [1.023, 7.576, 23.243], [8.858, 9.325, 24.346], [2.463, 7.574, 24.769], [10.107, 9.335, 22.76], [10.106, 5.834, 22.76], [2.346, 7.263, 19.512], [6.612, 1.313, 12.523], [8.397, 0.956, 17.714], [7.062, 7.608, 19.065], [2.135, 5.824, 22.957], [2.111, 0.667, 19.459], [6.272, 7.576, 23.245], [6.088, 0.585, 21.14], [6.272, 0.575, 23.245], [4.515, 7.387, 18.92], [7.385, 5.825, 22.959], [10.154, 7.58, 24.716], [2.995, 9.306, 19.162], [3.608, 2.324, 24.347], [4.858, 2.331, 22.763], [4.903, 4.08, 24.718], [4.904, 0.577, 24.717], [4.856, 5.834, 22.762], [4.762, 2.089, 15.112], [1.481, 0.935, 15.575], [7.86, 4.437, 14.703], [5.553, 4.087, 21.171], [8.151, 4.12, 16.55], [6.975, 10.499, 14.795], [3.002, 3.386, 16.93], [10.364, 6.673, 17.343], [10.492, 10.399, 15.644], [1.445, 7.558, 17.558], [8.088, 2.428, 14.356], [4.877, 0.889, 17.622], [9.412, 8.038, 16.583], [0.951, 2.519, 15.338], [8.833, 3.958, 20.002], [4.523, 2.464, 16.805], [7.22, 6.113, 14.964], [0.201, 5.408, 16.295], [6.637, 8.254, 15.009], [1.943, 3.918, 18.734], [5.935, 9.506, 19.195], [8.804, 0.671, 20.642], [3.581, 0.519, 20.893], [0.696, 5.786, 19.04], [4.791, 0.131, 14.028], [4.612, 9.073, 17.488]]}, "structure_after_r2SCAN": {"cell_angstrom": [10.5, 10.5, 30.0], "elements": "O Si O Si O O O Si Si Si Si O O O O O O O Si O O O O O O O O Si Si O O O Si Si Si Si O O O O O Si O Si Si O O Si O O O Si Si Si O O Si O O O O O O O O O O Si Si O O Si O O O Hf Hf O O O O Hf Hf O O Hf O O O Hf Hf O Hf O O O O O O Hf Hf Hf O Hf Hf O O O O O O O O O Hf Hf Hf O O O O Hf Hf O O O Hf O O Hf O Hf Hf O Hf O O O O Hf O O O O O Mo Mo O O O O Mo O O O O O O O Mo O O Lu Lu O O O O Lu Lu", "tags": "00011100100010000111001100100010110000110000111000011111110011111011111012211122112222122111112111222211121111111112222122222211112121212212222211111111111111111111111111", "positions_angstrom": [[5.39, 8.342, 5.86], [2.246, 3.444, 5.944], [2.34, 6.485, 7.928], [2.277, 9.021, 11.558], [9.089, 5.181, 10.712], [5.946, 9.246, 12.81], [1.194, 2.421, 5.226], [0.856, 8.887, 6.442], [7.781, 4.436, 10.113], [4.861, 2.137, 6.558], [2.404, 6.354, 6.299], [0.125, 1.775, 7.551], [9.484, 9.774, 10.532], [1.341, 10.381, 6.005], [5.27, 7.155, 8.176], [6.27, 3.005, 6.57], [5.158, 4.375, 8.419], [3.222, 3.854, 9.856], [1.856, 1.407, 11.18], [5.564, 6.765, 12.569], [3.773, 2.955, 5.651], [7.704, 4.504, 8.454], [8.951, 0.086, 13.012], [4.029, 4.787, 12.127], [3.962, 6.274, 5.93], [1.108, 8.76, 8.04], [2.298, 8.108, 10.222], [6.443, 4.4, 7.423], [5.823, 9.786, 6.474], [7.312, 9.922, 5.885], [7.158, 0.414, 10.124], [1.628, 7.661, 5.704], [5.616, 5.191, 12.213], [6.754, 1.764, 10.896], [0.986, 2.712, 8.531], [5.941, 8.342, 9.031], [6.418, 5.698, 6.431], [5.719, 9.681, 8.102], [2.749, 0.055, 11.23], [0.787, 9.124, 12.247], [4.353, 1.982, 8.11], [0.433, 1.247, 6.048], [5.031, 0.62, 6.0], [8.786, 10.09, 6.437], [10.115, 10.252, 11.944], [5.134, 8.362, 10.424], [3.468, 8.414, 12.468], [1.553, 7.498, 8.941], [9.752, 8.802, 6.174], [9.444, 0.815, 5.586], [1.853, 4.984, 5.609], [2.773, 4.109, 11.387], [0.134, 5.154, 10.217], [5.044, 8.192, 12.03], [0.403, 1.158, 11.826], [2.562, 2.613, 11.992], [7.842, 1.136, 13.678], [5.33, 2.394, 10.43], [0.121, 3.906, 9.178], [8.699, 10.322, 8.053], [7.528, 8.384, 9.384], [6.438, 5.068, 10.796], [6.387, 4.342, 13.336], [0.34, 6.591, 9.511], [1.643, 1.748, 9.629], [2.088, 3.343, 7.543], [1.354, 4.918, 11.302], [8.235, 9.861, 9.518], [4.509, 3.138, 9.223], [7.882, 2.874, 10.574], [3.235, 8.1, 20.804], [5.295, 6.881, 6.574], [0.505, 2.738, 18.71], [7.465, 1.087, 24.398], [7.137, 9.837, 22.585], [4.589, 6.43, 20.232], [4.292, 9.777, 20.382], [8.537, 7.985, 20.387], [9.906, 1.092, 24.348], [4.609, 9.843, 22.389], [5.815, 8.089, 20.718], [9.347, 10.501, 16.976], [0.775, 4.587, 22.874], [2.214, 4.586, 24.4], [4.656, 8.092, 24.347], [8.611, 6.337, 23.974], [8.299, 9.705, 18.617], [7.465, 4.587, 24.403], [1.888, 2.837, 22.586], [9.795, 2.878, 20.288], [7.24, 4.603, 18.141], [2.82, 5.813, 19.564], [6.96, 1.013, 18.859], [4.754, 9.321, 15.176], [2.215, 1.086, 24.4], [6.527, 2.987, 19.164], [2.434, 1.349, 16.884], [0.588, 1.063, 20.743], [7.137, 2.838, 22.587], [3.36, 6.336, 23.975], [3.361, 9.835, 23.974], [6.025, 4.588, 22.875], [2.642, 0.461, 14.032], [9.702, 6.312, 20.187], [9.66, 9.859, 20.224], [1.887, 9.837, 22.586], [3.229, 2.988, 18.918], [6.446, 8.366, 16.981], [5.516, 4.02, 17.038], [0.452, 4.605, 20.764], [0.551, 8.172, 20.538], [6.244, 6.136, 18.924], [9.347, 4.931, 13.698], [0.182, 10.479, 18.483], [4.725, 2.719, 20.283], [0.774, 1.087, 22.875], [8.611, 2.838, 23.976], [9.906, 4.592, 24.344], [9.86, 2.844, 22.39], [8.642, 6.715, 18.102], [7.466, 8.087, 24.4], [0.775, 8.087, 22.872], [8.61, 9.837, 23.974], [2.215, 8.086, 24.398], [9.859, 9.846, 22.388], [9.859, 6.346, 22.389], [2.125, 7.763, 19.118], [6.644, 1.409, 12.494], [8.13, 1.45, 17.306], [7.003, 8.057, 18.908], [1.887, 6.336, 22.586], [1.916, 1.173, 19.068], [6.025, 8.087, 22.874], [5.826, 1.047, 20.756], [6.024, 1.086, 22.874], [4.072, 7.661, 18.403], [7.138, 6.336, 22.588], [9.906, 8.092, 24.345], [2.81, 9.818, 18.811], [3.36, 2.836, 23.976], [4.61, 2.843, 22.392], [4.655, 4.591, 24.347], [4.656, 1.089, 24.346], [4.609, 6.346, 22.39], [4.486, 2.17, 15.165], [1.656, 1.345, 15.195], [7.93, 4.621, 14.523], [5.288, 4.585, 20.808], [8.148, 4.361, 16.377], [7.078, 10.706, 14.762], [2.877, 4.01, 16.612], [10.089, 7.256, 16.93], [10.556, 11.05, 15.445], [1.085, 8.222, 17.222], [8.251, 2.578, 14.195], [4.981, 1.375, 17.785], [9.082, 8.592, 16.09], [1.375, 2.895, 14.599], [8.673, 4.517, 19.66], [4.236, 2.838, 16.779], [7.366, 6.327, 14.749], [0.001, 6.034, 15.861], [6.776, 8.465, 14.917], [1.727, 4.466, 18.361], [5.774, 9.806, 18.946], [8.561, 1.214, 20.202], [3.309, 1.095, 20.552], [0.506, 6.313, 18.601], [4.879, 0.358, 13.84], [4.504, 9.394, 17.221]]}, "run_times": ["melt and quench of 2 cells with the learned potential PET-MAD, 64 runs (170 atoms): 2,502 to 6,261 s each on 4 vCPUs (AMD EPYC, Intel Xeon).", "r²SCAN relaxation, 128 runs (170 atoms): 121 to 1,230 s each on 16 vCPUs (AMD EPYC, Intel Xeon).", "HSE06 single point, 4 runs (170 atoms): 420 to 879 s each on 16 vCPUs (AMD EPYC)."]}